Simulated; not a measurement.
{"defect": "a vacancy of O", "passivant": "NH", "place": "1.4 Å into the amorphous SiO₂ from interface 1, Si(001) under SiO₂", "stack": "SiO₂ on Si(001) (model 2)", "series": ["the passivants of one O vacancy (at O191, a vacancy of O) in a stack of SiO₂ on Si(001) (model 2), by the passivant", "NH at the O vacancy of amorphous SiO₂ in a stack of SiO₂ on Si(001) (model 2), by its depth at interface 1, Si(001) under SiO₂"], "model": "The clean cell has 257 atoms and is 12.2 × 12.2 Å in the plane. It repeats 18 Å of Si and 12 Å of amorphous SiO₂, with no vacuum. In the plane the Si has r²SCAN's lattice constant (a = 5.444 Å). The film is one small, fully bonded network of about 2.2 g/cm³, which stands in for the glass. The channel's atoms with one, two and three bonds to O number 5, 4 and 3 at interface 1, and 3, 4 and 5 at interface 2. The cell is one of 48 networks that were annealed by switching bonds under a model of springs, with six H atoms on chosen sorts of site. The learned potential PET-MAD relaxed the lowest, and r²SCAN chose among eight for a low energy, a clean gap, a small field in the channel and a usual density. The cell was aged until 47 anneals and pushes with PET-MAD proposed nothing that r²SCAN put 0.01 eV lower. r²SCAN then relaxed its atoms and its period. A real interface has many local structures, and this is only one.", "method": "Plane-wave PAW DFT in our DFT code, with waves that fade out about a cutoff of 510 eV and end at 561, the one k-point (¼, ¼, ¼) and 0.01 eV of Gaussian smearing. The meta-GGA r²SCAN and the screened hybrid HSE06 each relaxed all the atoms, at a fixed lattice. The learned potential PET-MAD, which knows no charge, relaxed 48 starts of the bare defect and 84 with the passivant, and proposed their forms. Rough neutral single points, and then the relaxed states' orbitals, suggested which charges could be stable with the Fermi level between about -1.6 and 2.7 eV on HSE06's scale below. No charge past ±4 was tried, nor past ±2 in a cell that differs from the clean one only by an O atom or an added H. r²SCAN relaxed the likeliest forms, and any that were built by rule, with the charge +2, +1 or 0 when bare and +2, +1 or 0 with the passivant. In each charge that the bare defect or the passivated one held, it also relaxed any new form among the lowest two that another learned potential found from those forms and 32 or more distortions. For the bare and the passivated defect that search had two rounds, whose starts and forms are counted together, repeats included. The second had more and other distortions, and handed up to twice as many forms to r²SCAN. HSE06 relaxed the lowest of them, and further starts. Each charge's lowest state was then solved again with a free spin and a search for lower electronic states. A charge counts only if it stays at the defect, and its periodic images are removed by this study's own solution of Komsa and Pasquarello's model for layered dielectrics. The single points are only of the charges that HSE06 holds. So small a cell can't show a shallow level. A layer's band edges are calculated apart, in the same functional on a k-mesh, and lined up by the potential at its inner atoms. They are the bulk material's, and lack a thin layer's confinement, though a monolayer's are those of the lone sheet. A crystal's have r²SCAN's shift from spin–orbit coupling, which nothing else has, and a glass's lie in the tails of its bands. No energy has vibrations or temperature.", "known_errors": "Against 10 measured activation energies of H₂'s reaction with dangling bonds and of the H's loss, with zero-point terms, HSE06 was 0.35 eV off on average (16% of their size). That missed our marks, but beat predicting no change between like cases. The others' mean misses were: HISS 0.36 eV (17%), r²SCAN 0.39 eV (18%). At the Si and Ge of a channel, its barriers counted from H₂ in the gas were on average 0.33 eV too low (21%), and its energies to free an H atom 0.48 eV too high (18%). Some of the measured barriers count from H₂ dissolved in the oxide, which could move that first error by 0.1 eV (6%) either way. Those are all in Si, SiGe, SiC or SiO₂, and no other material's, passivant's or step's energy was checked. r²SCAN's anharmonic X–H stretches were on average 2.6% from 12 measured ones, some of them on free surfaces. That failed our check, as it did no better between like cases than predicting no change. Against 10 measured levels of dangling bonds at Si and SiC under SiO₂, HSE06 was 0.58 eV off on average (28% of the gap). That failed our check, as it did no better between like cases than predicting no change. On Si its +1/0 levels were on average 0.31 eV too low (28%), and its 0/−1 levels 0.13 eV too high (12%). On SiC those of a C adatom over a second-layer C, which may not be the measured centre, were 2.01 eV too high (62%). Against 46 measured levels of main-group defects in bulk crystals, placed in the middle of such stacks' channels, HSE06 gave a value for 43, and was 0.13 eV off on average (7% of the gap). That missed our marks, but beat predicting no change between like cases. Against 24 measured levels of transition metals placed likewise, HSE06 was 0.18 eV off on average (13% of the gap). That passed our check. Against 9 measured levels in insulators, which are less surely assigned, HSE06 gave a value for 7, and was 0.54 eV off on average (8% of the insulator's calculated gap), mostly too low. That missed our marks, but beat predicting no change between like cases. Against 36 measured valence offsets at insulators, HSE06 was 0.73 eV off on average (36% of their size), mostly too low. That missed our marks, but beat predicting no change between like cases. HSE06's isotropic hyperfine couplings were a median of 22% from 9 measured ones. That missed our marks, but beat predicting no change between like cases. This stack's HSE06 barrier for holes from Si into amorphous SiO₂, as a mean over its interfaces, is 0.73 eV (16%) under the median of 4 laboratories' measurements. This stack's HSE06 barrier for electrons from the valence edge of Si into amorphous SiO₂, as a mean over its interfaces, is 0.51 eV (12%) under the median of 2 laboratories' measurements. A 4×4 k-mesh moved r²SCAN's formation energies of seven defects by up to 0.03 eV (about 1%) in a stack on Si that is 12 Å wide, and a Si vacancy's by 0.18 eV (about 5%) in one of 11 Å. The search for forms had one round unless the method says two, and it can miss a lower one, above all in a glass. After one round, a harder search put some charge over 0.1 eV lower in r²SCAN in 18 of 70 random defects, by 0.55 eV on average (19% of those formation energies) and up to 1.3. After two, a third round did so in 8 of 50 others, by 0.47 eV on average (23% of those formation energies) and up to 1.0. A state with fewer than two unpaired electrons had our DFT code's light search for lower electronic states, and its standard one lowered none of 180 such states. In 139 defects, VASP's r²SCAN levels on the same structures differed by 0.02 eV on average (0.8% of the first layer's HSE06 gap). In 73 cases drawn at random, a wider search from another seed found a passivated form over 0.1 eV lower in r²SCAN for 21, by up to 3.44 eV (74% of its binding energy). In 69 cases, VASP's r²SCAN binding energy on the same structures differed by 0.03 eV on average (0.5%).", "notes": ["Bare: Other charges were tried only in r²SCAN, which gave none that HSE06 took up. This cell can't show a shallow level.", "Bare: The defect may have further levels in its own layer's wider gap, since a charge whose orbital lies in the bands of Si can't be kept on it here.", "With the passivant: In charge 0 the atoms ended in different forms in HSE06 and r²SCAN, so part of their difference is one of structure.", "With the passivant: Other charges were tried only in r²SCAN, which gave none that HSE06 took up. This cell can't show a shallow level.", "With the passivant: The defect may have further levels in its own layer's wider gap, since a charge whose orbital lies in the bands of Si can't be kept on it here."], "conventions": "Edges, levels and orbitals count from each functional's own valence edge of Si, where that layer comes nearest to the bare defect. A built-in field makes that edge vary with depth, which moves any energy that changes the charge. A binding energy is what it takes to remove the passivant, and a reaction energy is negative where passivation gives energy off. An energy at an edge or at mid-gap has the Fermi level there in Si, and each defect in its lowest held charge. Atoms keep their numbers in the clean stack, added ones follow those, and z runs across the layers. Each near atom is at its periodic image nearest the defect, so a bond may cross the cell's edge. An IAO charge is an atom's charge in our DFT code's intrinsic atomic orbitals.", "band_edges_eV": {"HSE06": {"Si": {"valence": 0.0, "conduction": 1.13}, "amorphous SiO₂": {"valence": -3.77, "conduction": 3.71}}, "HISS": {"Si": {"valence": 0.0, "conduction": 1.41}, "amorphous SiO₂": {"valence": -4.25, "conduction": 4.29}}, "TASK": {"Si": {"valence": 0.0, "conduction": 1.0}, "amorphous SiO₂": {"valence": -3.49, "conduction": 5.0}}, "r²SCAN": {"Si": {"valence": 0.0, "conduction": 0.76}, "amorphous SiO₂": {"valence": -3.17, "conduction": 3.2}}, "G₀W₀ from HSE06, in the bulk crystal, on HSE06's scale, with no like correction to the defect's levels": {"known_error": "G₀W₀'s edges aren't shown to be better than the hybrids'. It has no vertex terms or vibrations, its gap of Si is 1.41 eV, or 26% over the 1.12 measured at room temperature, and a start from r²SCAN made seven crystals' gaps 6 to 15% narrower.", "Si": {"valence": -0.55, "conduction": 0.86}}}, "binding_energy_eV": {"against a free NH radical": {"with both in charge 0": {"HSE06": 5.65, "HISS": 5.78, "r²SCAN": 5.83}, "at the valence edge": {"HSE06": 5.65, "HISS": 5.78, "r²SCAN": 5.83}, "at mid-gap": {"HSE06": 5.65, "HISS": 5.78, "r²SCAN": 5.83}, "at the conduction edge": {"HSE06": 5.65, "HISS": 5.78, "r²SCAN": 5.83}}}, "reaction_energy_at_mid-gap_eV": {"exchanging atoms with N₂ molecules and H₂ molecules": {"HSE06": -2.18, "HISS": -2.48, "r²SCAN": -2.37}, "from NH₃, giving off H₂": {"HSE06": -1.07, "HISS": -1.25, "r²SCAN": -1.38}}, "effect on the gap of Si": {"bare, it is neutral across the gap; with the passivant, it is neutral across the gap": ["HSE06", "HISS", "r²SCAN"]}, "lowest_held_charges_as_the_Fermi_level_rises_through_that_gap": {"bare": {"HSE06": ["0"], "HISS": ["0"], "TASK": ["0"], "r²SCAN": ["0"]}, "passivated": {"HSE06": ["0"], "HISS": ["0"], "r²SCAN": ["0"]}}, "charge_transition_levels_eV": {"bare": "No deep level was found.", "passivated": "No deep level was found."}, "agreement_of_the_functionals": {"spread_of_the_binding_energy_at_mid-gap": "0.18 eV, or 3% of HSE06's binding energy", "all_give_the_reaction_with_the_elements_one_sign": true, "all_give_one_effect_on_the_gap": true}, "bare_at_mid-gap_in_HSE06": [{"charge": "0", "net_spin_moment_mu_B": 0, "atoms": [{"atom": "Si154", "bonds_angstrom": {"O235": 1.618, "O189": 1.621, "O201": 1.621, "Si131": 2.437}, "bond_angles_degrees": [105.1, 105.4, 105.7, 110.4, 111.3, 118.7], "iao_charge": 1.48, "iao_charge_in_the_clean_stack": 1.85}, {"atom": "Si131", "bonds_angstrom": {"O221": 1.657, "Si128": 2.328, "Si154": 2.437, "Si123": 2.472}, "bond_angles_degrees": [98.9, 105.0, 106.8, 109.1, 117.3, 118.9], "iao_charge": 0.44, "iao_charge_in_the_clean_stack": 1.05}], "distances_across_the_defect_angstrom": {"Si154–Si131": 2.44}, "new_bonds_angstrom": {"Si131–Si154": 2.44}, "largest_move_of_a_host_atom_angstrom": {"within 5 Å": 0.58, "beyond": 0.22}, "included_correction_for_periodic_images_eV": 0.0}], "passivated_in_HSE06": [{"charge": "0", "net_spin_moment_mu_B": 0, "atoms": [{"atom": "N258", "bonds_angstrom": {"H259": 1.017, "Si154": 1.694, "Si131": 1.719}, "bond_angles_degrees": [106.4, 109.0, 144.4], "iao_charge": -1.05}, {"atom": "H259", "bonds_angstrom": {"N258": 1.017}, "iao_charge": 0.32}], "new_bonds_angstrom": {"Si131–N258": 1.72, "Si154–N258": 1.69, "N258–H259": 1.02}, "largest_move_of_a_host_atom_angstrom": {"within 5 Å": 0.27, "beyond": 0.13}, "included_correction_for_periodic_images_eV": 0.0, "near_atoms_angstrom": {"N258": [0.23, -0.43, 0.13], "H259": [-0.23, 0.43, -0.13], "Si154": [-0.38, -0.94, 1.63], "Si131": [1.4, -0.75, -1.09], "O189": [-1.99, -0.94, 1.51], "O238": [-0.09, 1.99, -2.01], "O235": [-0.04, 0.04, 2.86], "Si128": [0.62, 0.67, -2.72], "O221": [2.88, -0.25, -0.58], "O201": [0.25, -2.38, 2.0], "O183": [-3.07, -0.48, -0.88], "Si161": [-3.35, -0.63, 0.71], "O207": [-0.53, 2.58, 2.31], "Si163": [-0.26, 1.5, 3.47], "Si166": [-2.85, -1.22, -2.36], "Si123": [1.72, -2.88, -2.19], "Si119": [-1.25, -0.22, -3.8], "Si7": [0.73, -3.84, 1.56], "Si5": [-0.73, 3.44, -2.44]}}], "hydrogen's_vibrations_in_r²SCAN": {"charge": "0", "stretches_with_only_that_bond's_atoms_moving_per_cm": [{"bond": "N258–H259", "length_angstrom": 1.019, "with_H": {"harmonic": 3453, "anharmonic_fundamental": 3303}, "with_D": {"harmonic": 2523, "anharmonic_fundamental": 2442}}]}, "higher_forms_with_the_passivant": {"charge 0": {"HSE06": [{"eV_higher": 0.07, "net_spin_moment_mu_B": 0, "new_bonds_angstrom": {"Si128–N258": 1.76, "Si131–O201": 1.64, "Si131–N258": 1.72, "Si154–N258": 1.75, "Si154–H259": 1.47}, "broken_bonds_angstrom": {"Si128–Si131": 2.93, "Si154–O201": 3.22}}], "r²SCAN": [{"eV_higher": 0.09, "net_spin_moment_mu_B": 0, "new_bonds_angstrom": {"Si131–N258": 1.72, "Si154–N258": 1.7, "N258–H259": 1.02}}, {"eV_higher": 0.39, "net_spin_moment_mu_B": 0, "new_bonds_angstrom": {"Si123–Si128": 2.37, "Si131–O238": 1.66, "Si131–N258": 1.69, "Si154–N258": 1.7, "N258–H259": 1.02}, "broken_bonds_angstrom": {"Si123–Si131": 3.94, "Si128–O238": 3.08}}, {"eV_higher": 1.31, "net_spin_moment_mu_B": 0, "new_bonds_angstrom": {"Si128–N258": 1.7, "Si131–Si154": 2.43, "Si131–N258": 1.69, "N258–H259": 1.01}, "broken_bonds_angstrom": {"Si128–Si131": 3.11}}, {"eV_higher": 1.7, "net_spin_moment_mu_B": 0, "new_bonds_angstrom": {"Si128–H259": 1.51, "Si131–N258": 1.58, "Si131–H259": 1.65, "Si154–N258": 1.63}, "broken_bonds_angstrom": {"Si128–Si131": 3.1}}]}}, "charges_tried_and_not_held_with_the_passivant": {"r²SCAN": {"+2": "a hole lay in the stack's own filled states, wholly or in part", "+1": "a hole lay in the stack's own filled states, wholly or in part"}}, "run_times": ["r²SCAN relaxation in our DFT code, 11 runs (256 to 257 atoms): 65 to 617 s each on 16 vCPUs (AMD EPYC, Intel Xeon).", "search of the defect's forms with the learned potential PET-MAD, 4 runs (256 to 258 atoms): 255 to 602 s each on 16 vCPUs (AMD EPYC, Intel Xeon).", "r²SCAN single point with a search for lower states in our DFT code, 2 runs (256 to 257 atoms): 112 to 113 s each on 16 vCPUs (AMD EPYC).", "r²SCAN rough single points on the proposed forms in our DFT code, 9 runs (256 to 258 atoms): 55 to 194 s each on 16 vCPUs (AMD EPYC 9755, Intel Xeon, Intel Xeon 6975P-C).", "relaxations with a learned potential, and not DFT, 4 runs (256 to 258 atoms): 6 to 17 s each on one shared H100.", "HSE06 relaxation in our DFT code (257 atoms): 22 s on one H200.", "HSE06 single point with a search for lower states in our DFT code, 2 runs (256 to 257 atoms): 31 to 37 s each on one H200.", "HSE06 relaxation in our DFT code (256 atoms): 543 s on 16 vCPUs (Intel Xeon).", "HISS single point with a search for lower states in our DFT code, 2 runs (256 to 257 atoms): 45 to 46 s each on one H200.", "TASK single point with a search for lower states in our DFT code, 2 runs (256 to 257 atoms): 122 to 128 s each on 16 vCPUs (AMD EPYC).", "r²SCAN relaxation in our DFT code, 12 runs (257 to 258 atoms): 12 to 22 s each on one H100.", "r²SCAN single point with a search for lower states in our DFT code, 2 runs (258 atoms): 11 s each on one H100.", "HSE06 relaxation in our DFT code, 2 runs (258 atoms): 16 to 17 s each on one H100.", "HSE06 single point with a search for lower states in our DFT code (258 atoms): 35 s on one H100.", "HISS single point with a search for lower states in our DFT code (258 atoms): 48 s on one H100.", "r²SCAN displacements of hydrogen in our DFT code (258 atoms): 475 s on 16 vCPUs (AMD EPYC 9755)."]}